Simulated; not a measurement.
{"formula": "Ca2Pd3AlSi4", "space_group": "P-4m2", "property": "relaxed structure and formation energy", "method": {"name": "r²SCAN", "program": "dft", "known_error": "On alloys and other crystals with few anions or none in our tests, it missed measured formation enthalpies by 0.05 eV per atom and volumes by 1.5% on average. Its competing phases and elements may have used any of our builds. Put on one zero, their energies agreed within 0.13 meV per atom in nine of ten, but about one magnetic run in fifty ended in another state."}, "notes": ["A learned potential took the relaxation's first steps, and DFT finished it. No distortion of lower symmetry was looked for, except any that an order of spins or orbitals brings, so the crystal may be unstable against one.", "The hull is built from a list of measured and predicted phases of these elements, in the same method. Most of those were relaxed by a learned potential and then loosely by DFT, which in a few left the potential's cell as it was.", "In our tests the cohesive energies of 22 transition metals missed by 0.4 eV per atom on average, and a compound carries its elements' errors in proportion.", "The states at the Fermi level are averaged over about 0.1 eV.", "A label such as Pd1 counts that element's sites, in the structure's order.", "The formation energy is relative to fcc Ca, fcc Pd (ferromagnetic in r²SCAN, unlike the real metal; the moments lower that metal by about 10 meV per Pd atom), fcc Al and diamond Si.", "Our list of phases has no other structure of this formula, so none was compared."], "values": {"formation_energy_eV_per_atom": -0.7, "energy_above_hull_meV_per_atom": 50, "cohesive_energy_eV_per_atom": 4.57, "band_gap_eV": 0.0, "states_at_fermi_level_per_eV_per_atom": 0.36, "unenhanced_sommerfeld_coefficient_mJ_per_K2_per_mol_of_atoms": 0.85, "density_g_per_cm3": 5.1, "volume_Å3_per_atom": 17.55, "magnetic_order": "none", "dimensions_of_bonding": 3, "is_polar": false, "nearest_neighbours_Å": {"Pd–Si": 2.43, "Al–Si": 2.54, "Ca–Si": 3.11}, "neighbours": {"Ca": "8 Si (4 at 3.11 and 4 at 3.30 Å), 6 Pd (4 at 3.15 and 2 at 3.36 Å) and 2 Al at 3.36 Å", "Pd1": "4 Si at 2.54 Å, 4 Al at 2.89 Å and 4 Ca at 3.36 Å", "Pd2": "5 Si (1 at 2.43 and 4 at 2.44 Å) and 4 Ca at 3.15 Å", "Al": "4 Si at 2.54 Å, 4 Pd at 2.89 Å and 4 Ca at 3.36 Å", "Si1 and Si2": "4 Pd at 2.44 Å, 4 Si at 2.89 Å and 4 Ca at 3.30 Å", "Si3": "3 Pd (1 at 2.43 and 2 at 2.54 Å), 2 Al at 2.54 Å and 4 Ca at 3.11 Å"}, "shortest_distances_of_other_pairs_Å": {"Pd–Pd": 3.92}, "lowest_mixture_of_other_formulas": [{"formula": "Ca2PdSi3", "space_group": "P6/mmm", "share_of_atoms": 0.4, "formation_energy_eV_per_atom": -0.733, "structure_is_by_analogy": true}, {"formula": "CaPd2Si2", "space_group": "I4/mmm", "share_of_atoms": 0.333, "formation_energy_eV_per_atom": -0.815, "structure_is_from": "the Materials Project"}, {"formula": "PdAl", "space_group": "P2_13", "share_of_atoms": 0.2, "formation_energy_eV_per_atom": -0.926, "structure_is_from": "the Materials Project"}, {"formula": "Si", "share_of_atoms": 0.067}], "energy_above_that_mixture_meV_per_atom": 50}, "structure": {"cell": {"a": 4.085, "c": 10.52}, "sites": [["Ca", "2g", 0, 0.5, 0.2535], ["Pd", "1a", 0, 0, 0], ["Pd", "2g", 0, 0.5, 0.6262], ["Al", "1b", 0.5, 0.5, 0], ["Si", "1c", 0.5, 0.5, 0.5], ["Si", "1d", 0, 0, 0.5], ["Si", "2g", 0, 0.5, 0.8569]], "relaxed_in": "r²SCAN", "before_relaxation": {"source": "a calculated one from the Alexandria database", "space_group": "P-4m2", "cell": {"a": 4.093, "c": 10.647}, "sites": [["Ca", "2g", 0, 0.5, 0.2514], ["Pd", "1a", 0, 0, 0], ["Pd", "2g", 0, 0.5, 0.6275], ["Al", "1b", 0.5, 0.5, 0], ["Si", "1c", 0.5, 0.5, 0.5], ["Si", "1d", 0, 0, 0.5], ["Si", "2g", 0, 0.5, 0.8571]]}}, "notes_on_the_results": {"notes": ["No lower state came from starting with parallel spins."]}, "run_times": {"relaxation_and_ground_state": ["The learned potential PET-MAD, first guess at the structure, which DFT may not use (10 atoms): 12 s on 4 vCPUs (AMD EPYC).", "r²SCAN single point, 5 runs (10 atoms): from 10 s (196 k-points, light settings) to 17 s (196 k-points, spin-polarised, light settings) on 4 vCPUs (AMD EPYC), summing to 72 s.", "r²SCAN relaxation (10 atoms, 256 k-points, 6 steps): 12 s on 16 vCPUs (AMD EPYC).", "r²SCAN single point with band energies (10 atoms, 256 k-points, bands at 126 k-points): 13 s on 16 vCPUs (AMD EPYC).", "Together these used 12 vCPU-minutes."]}}